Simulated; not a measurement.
{"formula": "Tb2Ru2O7", "space_group": "Fd-3m", "property": "band gap", "method": {"name": "HSE06, without phonons or spin–orbit coupling", "program": "our DFT code", "known_error": "In our one test on a magnet of a 4d or 5d metal HSE06's gap was about 2 eV wider than the measured one, and in 44 magnetic insulators of 3d metals it missed by 0.7 eV on average."}, "notes": ["Whether the gap is direct is judged in the zone of the magnetic cell, which is twice as large as the crystal's primitive cell and folds its bands.", "Real 4f levels can lie within the gap, and absorb light below it.", "The remaining notes are on the crystal's structure and ground state.", "Tb is calculated as trivalent, with its 4f electrons held in the core, so their moment and levels are left out. Its PAW file is pslibrary's, regenerated with an added f projector that was set by agreement with VASP.", "r²SCAN can choose the wrong magnetic order, or give one to a crystal that really has none."], "caution": "Some of these results are doubtful; see the notes after them.", "structure": {"origin_choice": 2, "cell": {"a": 10.173}, "sites": [["Tb", "16c", 0, 0, 0], ["Ru", "16d", 0.5, 0.5, 0.5], ["O", "8a", 0.125, 0.125, 0.125], ["O", "48f", 0.4143, 0.125, 0.125]], "relaxed_in": "r²SCAN", "starting_structure": "a calculated one from the Materials Project"}, "values": {"band_gap_eV": 1.57, "gap_type": "indirect", "least_direct_gap_eV": 1.78}, "ground_state": {"method": "r²SCAN", "program": "our DFT code", "energy_above_hull_meV_per_atom": 0, "band_gap_eV": 0.13, "magnetic_order_without_4f_moments": "antiferromagnetic", "kind_of_order_is_decided_in_this_method": false}, "notes_on_the_results": {"notes": ["HSE06 can hold up moments and open a false gap in a compound of a 4d or 5d metal that is really a metal, as many ruthenates and molybdates are.", "The remaining notes are on the crystal's structure and ground state.", "Tb's filled 4f level can really lie above the anions' bands, and narrow the gap greatly. Tb₂O₃'s measured optical gap is 3.8 eV (quoted by Gillen et al., arXiv:1208.0503), while in our test HSE06 gave 5.1 with Tb's 4f shell frozen.", "The magnetic order is undecided, since the states that were compared may fill their orbitals differently.", "In its magnetic order, a distortion shifts atoms by up to 0.02 Å, which is averaged out in the structure that is given.", "The ground state leaves out spin–orbit coupling, which is strong on Ru, and can change or remove the moments, and with them the order and any gap."]}, "run_times": {"this_property": ["Our DFT code, HSE06 single point with band energies (44 atoms, 18 k-points, bands at 4 k-points, spin-polarised): 11 min on 32 vCPUs (AMD EPYC)."]}}